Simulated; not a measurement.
{"formula": "PaTi6Sn4", "space_group": "R-3m", "property": "magnetic ground state among collinear orders", "method": {"name": "r²SCAN", "program": "dft", "known_error": "On compounds of Ce, Yb and the actinides in our tests, it told rightly whether a magnet has a net moment or is an antiferromagnet in 29 of 41, and gave moments to 30 of 43 that have no magnetic order. Its competing phases and elements may have used any of our builds. Put on one zero, their energies agreed within 0.13 meV per atom in nine of ten, but about one magnetic run in fifty ended in another state."}, "notes": ["The moments are spins alone, and a site's is that within a sphere whose radius is about 0.4 of its atom's shortest bond.", "A label such as Sn1 counts that element's sites, in the structure's order.", "The values with spin–orbit coupling rest on a further run, with no atom moved and the spins started along c. All the others leave it out.", "Few compounds of Pa have been made, so a missing competing phase is likelier than usual.", "A partly filled 5f shell has several states in r²SCAN, and a calculation can end in one that is up to 0.1 eV per atom above the lowest, with another gap and another ranking of the magnetic orders. In our tests, r²SCAN's volumes for metals with moments on uranium, plutonium or americium ran from 6% too small to 15% too large.", "DFT can miss strong correlation in the 5f bands of protactinium, so the real states at the Fermi level may be quite different.", "r²SCAN can give a metal moments that are too large, or that the real one lacks, and can choose the wrong order."], "caution": "Some of these results are doubtful; see the notes after them.", "structure": {"cell": {"a": 5.786, "c": 23.007}, "sites": [["Pa", "3a", 0, 0, 0], ["Ti", "18h", 0.1609, 0.8391, 0.4368], ["Sn", "6c", 0, 0, 0.1307], ["Sn", "6c", 0, 0, 0.3319]], "relaxed_in": "r²SCAN", "starting_structure": "a guess, made by putting other elements into another crystal's structure, and relaxing or resizing it with learned potentials"}, "values": {"magnetic_order": "ferrimagnetic", "kind_of_order_is_decided_in_this_method": true, "net_moment_μB_per_formula_unit": 4.42, "magnetisation_T": 0.23, "site_moments_μB": {"Pa": -0.88, "Ti": 0.74, "Sn1": -0.04, "Sn2": -0.04}, "spin_polarisation_at_fermi_level_percent": -35, "with_spin_orbit": {"sizes_of_spin_moments_μB": {"Pa": 0.73, "Ti": 0.73}, "net_spin_moment_μB_per_formula_unit": 4.55}, "without_it_on_the_same_k_points": {"sizes_of_spin_moments_μB": {"Pa": 0.89, "Ti": 0.74}, "net_spin_moment_μB_per_formula_unit": 4.46}, "list_of_orders": [{"order": "the ground state's order (spins opposed in none of the Ti–Ti pairs at 2.99 Å, none at 3.32 Å and all of the Pa–Ti pairs at 3.75 Å)", "energy_meV_per_magnetic_atom": 0}, {"order": "spins opposed in none of the Ti–Ti pairs at 2.99 Å, all at 3.32 Å and all of the Pa–Ti pairs at 3.75 Å", "energy_meV_per_magnetic_atom": 9.7}, {"order": "spins opposed in 2/3 of the Ti–Ti pairs at 2.99 Å, none at 3.32 Å and 1/3 of the Pa–Ti pairs at 3.75 Å (0.6 μB on Pa)", "energy_meV_per_magnetic_atom": 22}]}, "ground_state": {"method": "r²SCAN", "program": "dft", "energy_above_hull_meV_per_atom": 0}, "notes_on_the_results": {"notes": ["By their coarse meshes of k-points, the list's energies can be several meV off.", "The polarisation is averaged over about 0.1 eV, and is negative since it favours the minority spin.", "The moments on protactinium are the spins alone, without the orbital moment, which opposes the spin and is usually as large or larger. The real moments on protactinium, and their order, may be quite different, and in many such metals they vanish.", "Spins are parallel out to 3.32 Å, and opposed in all of the Pa–Ti pairs at 3.75 Å and in none of the Ti–Ti pairs at 4.34 Å.", "This is the lowest state found from 19 collinear starts. The list's distances and energies, per Pa or Ti atom, are from rougher runs with fewer k-points, on the structure relaxed from parallel spins. Some spins of a parallel start turned over by themselves, so there is no relaxed parallel state to compare with. One of the rougher runs did end with its spins parallel (0.3 to 0.7 μB on Ti), at +35 on the list's scale. The list leaves out further states, from +22 up."]}}